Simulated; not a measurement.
{"formula": "CaLa6Zn5", "space_group": "Cmmm", "property": "optical response and colour of a metal", "method": {"name": "r²SCAN", "program": "dft", "known_error": "In our tests on 21 metals, its reflectance near 633 nm missed the measured one by 4 percentage points in the median, but by 19 to 28 in copper, TiN and AuAl₂, and in an earlier test by 38 in VN."}, "notes": ["The spectrum is that of independent particles, without local fields or spin–orbit coupling. The free electrons' damping isn't calculated, but taken as 0.1 eV. The transitions between bands are smeared by 0.1 eV, and their lifetimes, which would smooth peaks and dips, are left out.", "A reflectance is a flat surface's at normal incidence, and the colour is that of its mirror reflection in daylight. They and ε are means over polarisations. The film is free-standing and has that mean ε, and the sunlight is AM1.5G. The sphere is far smaller than the wavelength, and a value for a range is a mean over photon energy.", "r²SCAN misplaces the f levels of La, so the transitions from or to them are unreliable.", "The lowest plasmon is taken as the first energy at which ε₁ rises through zero with an ε₂ under 2, or under 5 if that zero is sharp. The strongest peak of energy loss can lie far higher. Over 8 eV ε₁ often grazes zero, so the plasmon can be many eV wide, and another zero could have counted. Its energy hasn't been tested against measurement."], "values": {"unscreened_plasma_energy_of_free_electrons_eV": 2.33, "least_unscreened_plasma_energy_over_polarisations_eV": 2.16, "polarisation_of_plasmon_and_onset": "along a", "lowest_plasmon_eV": 11.46, "interband_onset_eV": null, "reflectance_percent": {"450 nm": 64, "550 nm": 63, "633 nm": 64, "650 nm": 64}, "permittivity_at_633_nm": {"ε1": -9.0, "ε2": 20}, "interband_ε2": {"0.5 eV": 87, "0.75 eV": 51, "1 eV": 39, "1.25 eV": 35, "1.5 eV": 32, "2 eV": 19, "3 eV": 7.2, "5 eV": 6.3}, "plasmonic_quality_−ε1/ε2_at_633_nm": 0.46, "colour_CIELAB": {"L*": 83, "a*": 1, "b*": 0, "C*": 1}, "sunlight_absorbed_by_an_opaque_piece_percent": 36, "daylight_through_a_10_nm_film_percent": 25, "width_of_hyperbolic_range_eV": 0.0, "absorption_of_a_small_sphere_in_water_um2_per_um3": {"400 to 700 nm": 20, "700 to 1350 nm": 4.4}, "mean_interband_ε2_from_800_to_2500_nm": 45}, "structure": {"cell": {"a": 5.375, "b": 16.381, "c": 7.569}, "sites": [["Ca", "2a", 0, 0, 0], ["La", "4l", 0, 0.5, 0.2813], ["La", "8n", 0, 0.1769, 0.2586], ["Zn", "2d", 0, 0, 0.5], ["Zn", "4i", 0, 0.3519, 0], ["Zn", "4j", 0, 0.3348, 0.5]], "relaxed_in": "r²SCAN", "starting_structure": "a calculated one from the Alexandria database"}, "ground_state": {"method": "r²SCAN", "program": "dft", "energy_above_hull_meV_per_atom": 45, "magnetic_order": "none"}, "notes_on_the_results": {"notes": ["The free electrons' plasma energy is 2.33 eV (2.4 along a, 2.2 along b and 2.4 along c). The plasmon is given for light polarised along a, where the crystal conducts best. With the transitions between bands, the lowest plasmon lies at 11.46 eV, where that polarisation's ε₁ rises through zero and ε₂, with the free electrons' part, is 0.37.", "Up to 8 eV, the mean ε₂ of the transitions between bands has a local peak of 6.9 at 5.3 eV. For light polarised along a, the ε₂ of the transitions between bands is already over 1 at 0.3 eV, the lowest energy that is looked at, so no onset is given. A clear window, in which it stays under 1 just above the plasmon, is looked for only where the plasmon lies under 5 eV.", "At 633 nm, depending on the polarisation, it reflects 63% along a, 66% along b and 62% along c, a contrast of 4 points.", "The absorption of a small sphere of it in water has no strong, clear peak between 0.5 and 5 eV, but rises to 72 μm² per μm³ by 5 eV. The sphere's plasmon needs ε₁ near −3.5 and a small ε₂.", "From 1.03 eV to 1.30 eV, ε₁ is negative for one polarisation and positive for another, and that is the widest of several such stretches. But to count as hyperbolic it has to be larger in size than ε₂ in both, and no such range is 0.05 eV wide. Within that stretch it comes nearest at 1.16 eV, where ε is −1.6 + 37i along a, −9.1 + 37i along b and 2.2 + 36i along c."]}, "run_times": {"this_property": ["r²SCAN single point with independent-particle optics (12 atoms, 200 k-points, 100-point k-mesh for the optics, 237 bands, k·p interpolation between the k-points): 3.6 min on 4 vCPUs (AMD EPYC)."]}}